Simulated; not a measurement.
{"formula": "TiO2", "space_group": "I4_1/amd", "property": "a dopant's or impurity's charge states, levels and formation energy", "of": {"defect": "Ir on Ti's site"}, "series": ["Guests on Ti's site in TiO2 (I4_1/amd)", "Ir on Ti's site in different crystals"], "results": {"r²SCAN": {"method": {"name": "r²SCAN supercell at one k-point, searched from several starting structures in PBEsol, corrected for its size, and set against HSE06's band edges, with the energies of the states that are stable or nearly so from a larger supercell of 144 atoms", "program": "VASP 6.6.1 for the supercells and the alignment of the band edges, and our DFT code for the host's permittivities, gap in HSE06 and competing phases, with our own scripts for the search, the relaxations and the size correction", "known_error": "As it's run here, against 33 measured levels of 4d and 5d metals on a site (21 in Si or Ge), this method was 0.18 eV off on average, or 14% of the gap (35% at worst), and mostly too high, where guessing mid-gap is 26% off. Any that it didn't find in the gap (5) count as at its edge. That passed our mark. The tests of the method as it's run here weren't blind: the calculation, and our rules for which values count, were refined after results on those cases had been seen, though nothing was fitted to them. Formation energies were checked only for 8 interstitial 3d metals in Si, and were 0.43 eV (16%) from measured ones on average, and mostly too low.", "formation_energies": "They are VASP's, all lowered by 0.20 eV, which is our DFT code's difference from it on single points at a charge of +1, each with its own elements. That is because VASP's PAW files here are lighter. At a charge of +5 the shifted energy still lies about 0.43 eV above our DFT code's."}, "values": {"host_band_gap_in_HSE06_eV": 3.63, "stable_charges": [5, 4, 3, 2, 1, 0, -1], "transition_levels": [{"charges": "+5/+4", "above_valence_band_eV": 0.33, "below_conduction_band_eV": 3.3}, {"charges": "+4/+3", "above_valence_band_eV": 0.58, "below_conduction_band_eV": 3.06}, {"charges": "+3/+2", "above_valence_band_eV": 0.91, "below_conduction_band_eV": 2.72}, {"charges": "+2/+1", "above_valence_band_eV": 1.73, "below_conduction_band_eV": 1.9}, {"charges": "+1/0", "above_valence_band_eV": 2.14, "below_conduction_band_eV": 1.49}, {"charges": "0/-1", "above_valence_band_eV": 2.64, "below_conduction_band_eV": 0.99}], "formation_energy_with_fermi_level_at_valence_band_top_eV": {"+4": -3.84, "+3": -3.26, "+2": -2.35, "+1": -0.62, "0": 1.52, "-1": 4.16}, "formation_energy_with_fermi_level_in_mid_gap_eV": 1.19, "growth_for_these_energies": {"favours_the_defect": "most", "chemical_potentials_from_elements_at_0_K_eV": {"Ir": -0.66, "Ti": -7.8}, "in_equilibrium_with": ["solid IrO₂ from the Materials Project"]}, "unpaired_electrons": {"+5": 0, "+4": 1, "+3": 2, "+2": 3, "+1": 2, "0": 1, "-1": 0}, "capture_of_a_carrier": {"charge_before": 2, "captures": "electron", "zero_phonon_line_eV": 1.9, "relaxation_energy_eV": 0.61, "mean_phonon_energy_meV": 75, "huang_rhys_factor": 8.1, "classical_barrier_to_nonradiative_capture_eV": 0.68, "emission_peak_if_radiative_eV": 1.29, "emission_width_at_300_K_eV": 0.53}}, "bader_charges": {"method": "Bader's partition of r²SCAN's density in our DFT code, on VASP's structures and spins, in units of e. They are usually much smaller than formal charges.", "by_the_cell's_charge": {"+5": {"guest": 2.67, "atom_that_it_replaces": 2.37, "nearest_neighbours": [{"element": "O", "count": 6, "mean_charge": -0.87, "in_the_perfect_crystal": -1.19}]}, "+4": {"guest": 2.58, "atom_that_it_replaces": 2.37, "nearest_neighbours": [{"element": "O", "count": 6, "mean_charge": -0.91, "in_the_perfect_crystal": -1.19}]}, "+3": {"guest": 2.47, "atom_that_it_replaces": 2.37, "nearest_neighbours": [{"element": "O", "count": 6, "mean_charge": -0.98, "in_the_perfect_crystal": -1.19}]}, "+2": {"guest": 2.36, "atom_that_it_replaces": 2.37, "nearest_neighbours": [{"element": "O", "count": 6, "mean_charge": -1.03, "in_the_perfect_crystal": -1.19}]}, "+1": {"guest": 2.16, "atom_that_it_replaces": 2.37, "nearest_neighbours": [{"element": "O", "count": 6, "mean_charge": -1.07, "in_the_perfect_crystal": -1.19}]}, "0": {"guest": 1.92, "atom_that_it_replaces": 2.37, "nearest_neighbours": [{"element": "O", "count": 6, "mean_charge": -1.1, "in_the_perfect_crystal": -1.19}]}, "−1": {"guest": 1.64, "atom_that_it_replaces": 2.37, "nearest_neighbours": [{"element": "O", "count": 6, "mean_charge": -1.11, "in_the_perfect_crystal": -1.19}]}}}, "second_code": {"method": "Our DFT code repeated the stable states in r²SCAN as single points on VASP's structures and spins, with its own PAW files and its own energies of the elements. It then searched each for a lower electronic state, with the spin free and the atoms held. The structures, the band edges, any change in a larger supercell and any hydrogen-like estimate are taken from the first calculation, so those aren't checked.", "levels_above_valence_band": {"(+5/+4)": {"VASP_eV": 0.33, "dft_eV": 0.43, "difference_as_percent_of_the_gap": 2.6}, "(+4/+3)": {"VASP_eV": 0.58, "dft_eV": 0.72, "difference_as_percent_of_the_gap": 4.0}, "(+3/+2)": {"VASP_eV": 0.91, "dft_eV": 1.02, "difference_as_percent_of_the_gap": 3.1}, "(+2/+1)": {"VASP_eV": 1.73, "dft_eV": 1.81, "difference_as_percent_of_the_gap": 2.2}, "(+1/0)": {"VASP_eV": 2.14, "dft_eV": 2.21, "difference_as_percent_of_the_gap": 1.7}, "(0/−1)": {"VASP_eV": 2.64, "dft_eV": 2.72, "difference_as_percent_of_the_gap": 2.3}}, "formation_energy_from_the_elements_in_mid_gap": {"VASP_eV": 8.54, "dft_eV": 8.34, "difference_as_percent": -2.4}, "search_by_charge": {"+5": "It found no state more than 0.05 eV lower.", "+4": "It found no state more than 0.05 eV lower.", "+3": "It found no state more than 0.05 eV lower.", "+2": "It found no state more than 0.05 eV lower.", "+1": "It found no state more than 0.05 eV lower.", "0": "It found no state more than 0.05 eV lower.", "−1": "It found no state more than 0.05 eV lower."}}, "g0w0": {"method": "Our DFT code ran G₀W₀ from r²SCAN, without spin–orbit coupling, on the host's own cell, with a k-mesh of 4×4×4, and on the defect's closed shells, with the supercell's 72 sites and one k-point. A closed shell's quasiparticle gives the level with the atoms held, and our own code corrects that for the cell's size, taking its charge as a point. VASP's energy of the relaxation that follows is added where an electron leaves, and subtracted where one arrives. A level that takes several electrons at once is the mean of its steps. These levels weren't converged in the cell's size or checked against measurements, and a d or f level can depend strongly on the functional from which G₀W₀ starts.", "host's_gap_eV": 3.52, "levels": {"(+5/+4)": {"r²SCAN's_level_as_percent_of_HSE06's_gap": 9, "doubt": "Our DFT code warned of this quasiparticle, or it mixes several of r²SCAN's orbitals.", "G₀W₀'s_level_above_its_valence_band_eV": 0.03, "as_percent_of_its_gap": 1, "steps": [{"from_charge": 5, "to_charge": 4, "G₀W₀'s_level_with_the_atoms_held_eV": 0.51, "r²SCAN's_relaxation_energy_eV": 0.37, "change_in_a_larger_supercell_eV": -0.11}]}, "(0/−1)": {"r²SCAN's_level_as_percent_of_HSE06's_gap": 73, "doubt": "Our DFT code warned of this quasiparticle, or it mixes several of r²SCAN's orbitals.", "G₀W₀'s_level_above_its_valence_band_eV": 2.58, "as_percent_of_its_gap": 73, "steps": [{"from_charge": -1, "to_charge": 0, "G₀W₀'s_level_with_the_atoms_held_eV": 1.9, "r²SCAN's_relaxation_energy_eV": 0.67, "change_in_a_larger_supercell_eV": 0.01}]}}}}, "HSE06": {"method": {"name": "HSE06 supercell at one k-point, with the atoms relaxed from where r²SCAN left them after a search in PBEsol, and also from where the other hybrid did, and corrected for its size, with r²SCAN's changes of energy in a larger supercell of 144 atoms", "program": "Our DFT code, after the semilocal runs in VASP 6.6.1, with our own scripts for the search, the relaxations and the size correction", "known_error": "As it's run here, against 33 measured levels of 4d and 5d metals on a site (21 in Si or Ge), this method was 0.12 eV off on average, or 10% of the gap (32% at worst), and mostly too high, where guessing mid-gap is 26% off. Any that it didn't find in the gap (6) count as at its edge. That passed our mark. The tests of the method as it's run here weren't blind: the calculation, and our rules for which values count, were refined after results on those cases had been seen, though nothing was fitted to them."}, "values": {"host_band_gap_eV": 3.67, "stable_charges": [4, 3, 2, 1, 0, -1], "transition_levels": [{"charges": "+4/+3", "above_valence_band_eV": 0.49, "below_conduction_band_eV": 3.18}, {"charges": "+3/+2", "above_valence_band_eV": 0.77, "below_conduction_band_eV": 2.9}, {"charges": "+2/+1", "above_valence_band_eV": 1.66, "below_conduction_band_eV": 2.01}, {"charges": "+1/0", "above_valence_band_eV": 2.13, "below_conduction_band_eV": 1.54}, {"charges": "0/-1", "above_valence_band_eV": 2.77, "below_conduction_band_eV": 0.9}], "capture_of_a_carrier": {"charge_before": 2, "captures": "electron", "zero_phonon_line_eV": 2.01, "relaxation_energy_eV": 0.74, "mean_phonon_energy_meV": 84, "huang_rhys_factor": 8.8, "classical_barrier_to_nonradiative_capture_eV": 0.55, "emission_peak_if_radiative_eV": 1.27, "emission_width_at_300_K_eV": 0.61}}}, "DD-RSH-CAM": {"method": {"name": "DD-RSH-CAM supercell at one k-point, with the atoms relaxed from where r²SCAN left them after a search in PBEsol, and also from where the other hybrid did, and corrected for its size, with r²SCAN's changes of energy in a larger supercell of 144 atoms", "program": "Our DFT code, after the semilocal runs in VASP 6.6.1, with our own scripts for the search, the relaxations and the size correction", "known_error": "As it's run here, against 31 measured levels of 4d and 5d metals on a site (21 in Si or Ge), this method was 0.17 eV off on average, or 13% of the gap (32% at worst), and mostly too high, where guessing mid-gap is 25% off. Any that it didn't find in the gap (6) count as at its edge. That passed our mark. It gave no value for 2 more. The tests of the method as it's run here weren't blind: the calculation, and our rules for which values count, were refined after results on those cases had been seen, though nothing was fitted to them."}, "values": {"host_band_gap_eV": 4.66, "stable_charges": null, "transition_levels": [{"charges": "+4/+3", "above_valence_band_eV": null, "below_conduction_band_eV": null}, {"charges": "+3/+2", "above_valence_band_eV": null, "below_conduction_band_eV": null}, {"charges": "+2/+1", "above_valence_band_eV": null, "below_conduction_band_eV": null}, {"charges": "+1/0", "above_valence_band_eV": null, "below_conduction_band_eV": null}, {"charges": "0/-1", "above_valence_band_eV": null, "below_conduction_band_eV": null}]}}}, "formation_energy_from_the_elements_in_mid_gap": {"about": "The guest comes from its element at 0 K, and any atom that it replaces returns to its own, so no compound limits their chemical potentials. The Fermi level is in the middle of HSE06's gap, and each method has its own lowest charge there. The elements have r²SCAN's structures and magnetic orders in each method, but for weak moments and moves worth under 0.05 eV, and any change that r²SCAN found in a larger supercell is added in each. Unless it's noted otherwise, the r²SCAN and rev-vdW-DF2 values are VASP's, shifted by our DFT code's difference from it on single points in r²SCAN. The HSE06 value comes from the same code and supercells as its levels, with no dispersion forces. The rev-vdW-DF2 value comes from single points in VASP on r²SCAN's structures and spins, at each charge within 0.5 eV of the lowest in r²SCAN. HSE06's and rev-vdW-DF2's formation energies haven't been checked against measurements. HSE06's value rests on elemental Ir and Ti, and a hybrid is poorly suited to a metal with partly filled d bands. The shift of VASP's values is 0.20 eV downwards.", "r²SCAN": {"program": "VASP, shifted towards our DFT code", "charge": 1, "energy_eV": 8.34}, "HSE06": {"program": "our DFT code", "charge": 1, "energy_eV": 8.31, "by_charge_with_fermi_level_at_valence_band_top_eV": {"+4": 3.56, "+3": 4.05, "+2": 4.82, "+1": 6.48, "0": 8.61, "−1": 11.39}}, "rev-vdW-DF2": {"program": "VASP, shifted towards our DFT code", "charge": 1, "energy_eV": 8.17}, "agreement": {"on_the_sign": "they agree", "spread_eV": 0.17, "spread_as_percent_of_the_mean_size": 2}}, "explaining_quantities": {"about": "These are for the first supercell, and the charges that came out stable, except those whose energy is only an estimate. Each functional relaxes from the last one's structure, and stops once it's predicted to gain under 8 meV more (16 in r²SCAN, after its first step), so distances may be a few hundredths of an Å off its own minimum, or still the last one's. One k-point can split bonds that should be equal, by as much as 6% for a soft centre in a narrow gap, and so a splitting of that size doesn't show a real distortion. A guest's move off its site may be false too. Orbitals are Kohn–Sham ones at the supercell's one k-point, which misses the band edges, and count from that functional's own valence-band top with no correction for the cell's charge, so they aren't transition levels. The nearest atoms needn't all be bonded.", "host_band_edges_on_r²SCAN's_structure_with_the_mean_potentials_aligned": {"r²SCAN": {"valence_band_top_eV": 0.0, "conduction_band_bottom_eV": 2.51}, "HSE06": {"valence_band_top_eV": -0.63, "conduction_band_bottom_eV": 3.0}}, "host_static_permittivity_in_r²SCAN_principal_values": [27.2, 58.1, 58.1], "r²SCAN": {"moments_and_shares": "within VASP's atomic spheres", "nearest_atoms_of_the_replaced_atom_Å": {"O": [1.93, 1.93, 1.93, 1.93, 1.99, 1.99]}, "by_charge": {"+5": {"nearest_atoms_Å": {"O": [1.83, 1.83, 1.83, 1.84, 1.9, 1.91]}, "guest_off_its_site_Å": 0.01, "largest_move_of_a_host_atom_Å": 0.17, "the_cell's_moment_μB": 0, "highest_filled_orbital": {"eV": -0.13, "percent_on_the_guest": 1}, "lowest_empty_orbital": {"eV": 0.22, "percent_on_the_guest": 37}}, "+4": {"nearest_atoms_Å": {"O": [1.82, 1.82, 1.86, 1.89, 1.89, 1.98]}, "guest_off_its_site_Å": 0.08, "largest_move_of_a_host_atom_Å": 0.17, "the_cell's_moment_μB": 1, "moment_on_the_guest_μB": 0.41, "highest_filled_orbital": {"eV": -0.12, "percent_on_the_guest": 11}, "lowest_empty_orbital": {"eV": 0.51, "percent_on_the_guest": 41}}, "+3": {"no_atom_moved_in_this_functional": true, "nearest_atoms_Å": {"O": [1.88, 1.88, 1.88, 1.88, 1.94, 1.94]}, "guest_off_its_site_Å": 0.0, "largest_move_of_a_host_atom_Å": 0.12, "the_cell's_moment_μB": 2, "moment_on_the_guest_μB": 0.97, "highest_filled_orbital": {"eV": 0.06, "percent_on_the_guest": 34}, "lowest_empty_orbital": {"eV": 0.57, "percent_on_the_guest": 41}}, "+2": {"no_atom_moved_in_this_functional": true, "nearest_atoms_Å": {"O": [1.92, 1.92, 1.92, 1.92, 1.93, 1.93]}, "guest_off_its_site_Å": 0.0, "largest_move_of_a_host_atom_Å": 0.09, "the_cell's_moment_μB": 3, "moment_on_the_guest_μB": 1.52, "highest_filled_orbital": {"eV": 0.31, "percent_on_the_guest": 37}, "lowest_empty_orbital": {"eV": 1.41, "percent_on_the_guest": 53}}, "+1": {"no_atom_moved_in_this_functional": true, "nearest_atoms_Å": {"O": [1.9, 1.91, 1.93, 1.96, 1.97, 2.03]}, "guest_off_its_site_Å": 0.04, "largest_move_of_a_host_atom_Å": 0.1, "the_cell's_moment_μB": 2, "moment_on_the_guest_μB": 1.13, "highest_filled_orbital": {"eV": 1.16, "percent_on_the_guest": 58}, "lowest_empty_orbital": {"eV": 1.71, "percent_on_the_guest": 54}}, "0": {"nearest_atoms_Å": {"O": [1.93, 1.96, 1.96, 2.0, 2.01, 2.05]}, "guest_off_its_site_Å": 0.05, "largest_move_of_a_host_atom_Å": 0.09, "the_cell's_moment_μB": 1, "moment_on_the_guest_μB": 0.65, "highest_filled_orbital": {"eV": 1.39, "percent_on_the_guest": 57}, "lowest_empty_orbital": {"eV": 2.12, "percent_on_the_guest": 62}}, "-1": {"nearest_atoms_Å": {"O": [2.0, 2.0, 2.0, 2.0, 2.05, 2.06]}, "guest_off_its_site_Å": 0.01, "largest_move_of_a_host_atom_Å": 0.09, "the_cell's_moment_μB": 0, "highest_filled_orbital": {"eV": 1.8, "percent_on_the_guest": 67}, "lowest_empty_orbital": {"eV": 2.97, "percent_on_the_guest": 0}}}}, "HSE06": {"moments_and_shares": "Hirshfeld's and Voronoi's, in our DFT code", "nearest_atoms_of_the_replaced_atom_Å": {"O": [1.94, 1.94, 1.93, 1.93, 1.98, 1.98]}, "by_charge": {"+4": {"nearest_atoms_Å": {"O": [1.77, 1.77, 1.82, 1.9, 1.91, 1.99]}, "guest_off_its_site_Å": 0.1, "largest_move_of_a_host_atom_Å": 0.22, "the_cell's_moment_μB": 1, "moment_on_the_guest_μB": 0.24, "highest_filled_orbital": {"eV": -0.15, "percent_on_the_guest": 2}, "lowest_empty_orbital": {"eV": 1.63, "percent_on_the_guest": 37}}, "+3": {"nearest_atoms_Å": {"O": [1.85, 1.86, 1.86, 1.86, 1.91, 1.91]}, "guest_off_its_site_Å": 0.0, "largest_move_of_a_host_atom_Å": 0.13, "the_cell's_moment_μB": 2, "moment_on_the_guest_μB": 0.98, "highest_filled_orbital": {"eV": 0.05, "percent_on_the_guest": 26}, "lowest_empty_orbital": {"eV": 1.65, "percent_on_the_guest": 36}}, "+2": {"nearest_atoms_Å": {"O": [1.91, 1.91, 1.91, 1.91, 1.91, 1.91]}, "guest_off_its_site_Å": 0.0, "largest_move_of_a_host_atom_Å": 0.1, "the_cell's_moment_μB": 3, "moment_on_the_guest_μB": 1.58, "highest_filled_orbital": {"eV": 0.27, "percent_on_the_guest": 28}, "lowest_empty_orbital": {"eV": 2.55, "percent_on_the_guest": 43}}, "+1": {"nearest_atoms_Å": {"O": [1.89, 1.9, 1.91, 1.96, 1.96, 2.03]}, "guest_off_its_site_Å": 0.04, "largest_move_of_a_host_atom_Å": 0.1, "the_cell's_moment_μB": 2, "moment_on_the_guest_μB": 1.17, "highest_filled_orbital": {"eV": 1.05, "percent_on_the_guest": 48}, "lowest_empty_orbital": {"eV": 2.91, "percent_on_the_guest": 46}}, "0": {"nearest_atoms_Å": {"O": [1.91, 1.96, 1.96, 2.0, 2.0, 2.03]}, "guest_off_its_site_Å": 0.04, "largest_move_of_a_host_atom_Å": 0.09, "the_cell's_moment_μB": 1, "moment_on_the_guest_μB": 0.66, "highest_filled_orbital": {"eV": 1.45, "percent_on_the_guest": 49}, "lowest_empty_orbital": {"eV": 3.56, "percent_on_the_guest": 54}}, "-1": {"nearest_atoms_Å": {"O": [2.01, 2.01, 2.01, 2.01, 2.04, 2.04]}, "guest_off_its_site_Å": 0.01, "largest_move_of_a_host_atom_Å": 0.09, "the_cell's_moment_μB": 0, "highest_filled_orbital": {"eV": 1.91, "percent_on_the_guest": 60}, "lowest_empty_orbital": {"percent_on_the_guest": 0}}}}, "DD-RSH-CAM": {"moments_and_shares": "Hirshfeld's and Voronoi's, in our DFT code", "nearest_atoms_of_the_replaced_atom_Å": {"O": [1.94, 1.94, 1.94, 1.94, 1.96, 1.96]}, "by_charge": {"+4": {"is_settled": false, "nearest_atoms_Å": {"O": [1.76, 1.89, 1.89, 1.91, 1.96, 1.96]}, "guest_off_its_site_Å": 0.1, "largest_move_of_a_host_atom_Å": 0.29, "the_cell's_moment_μB": 1, "moment_on_the_guest_μB": 0.97, "highest_filled_orbital": {"eV": -0.04, "percent_on_the_guest": 4}, "lowest_empty_orbital": {"eV": 2.87, "percent_on_the_guest": 48}}, "+3": {"is_settled": false, "nearest_atoms_Å": {"O": [1.87, 1.88, 1.89, 1.9, 1.9, 1.94]}, "guest_off_its_site_Å": 0.08, "largest_move_of_a_host_atom_Å": 0.27, "the_cell's_moment_μB": 2, "moment_on_the_guest_μB": 1.38, "highest_filled_orbital": {"eV": 0.01, "percent_on_the_guest": 2}, "lowest_empty_orbital": {"eV": 3.04, "percent_on_the_guest": 42}}, "+2": {"is_settled": false, "nearest_atoms_Å": {"O": [1.89, 1.89, 1.91, 1.91, 1.91, 1.91]}, "guest_off_its_site_Å": 0.01, "largest_move_of_a_host_atom_Å": 0.1, "the_cell's_moment_μB": 3, "moment_on_the_guest_μB": 1.63, "highest_filled_orbital": {"eV": 0.04, "percent_on_the_guest": 0}, "lowest_empty_orbital": {"eV": 3.29, "percent_on_the_guest": 45}}, "+1": {"is_settled": false, "nearest_atoms_Å": {"O": [1.89, 1.9, 1.9, 1.96, 1.96, 2.03]}, "guest_off_its_site_Å": 0.04, "largest_move_of_a_host_atom_Å": 0.1, "the_cell's_moment_μB": 2, "moment_on_the_guest_μB": 1.23, "highest_filled_orbital": {"eV": 0.99, "percent_on_the_guest": 47}, "lowest_empty_orbital": {"eV": 3.71, "percent_on_the_guest": 48}}, "0": {"is_settled": false, "nearest_atoms_Å": {"O": [1.9, 1.97, 1.97, 2.01, 2.01, 2.04]}, "guest_off_its_site_Å": 0.04, "largest_move_of_a_host_atom_Å": 0.09, "the_cell's_moment_μB": 1, "moment_on_the_guest_μB": 0.69, "highest_filled_orbital": {"eV": 1.4, "percent_on_the_guest": 49}, "lowest_empty_orbital": {"eV": 4.45, "percent_on_the_guest": 55}}, "-1": {"is_settled": false, "nearest_atoms_Å": {"O": [2.02, 2.02, 2.02, 2.02, 2.04, 2.04]}, "guest_off_its_site_Å": 0.0, "largest_move_of_a_host_atom_Å": 0.1, "the_cell's_moment_μB": 0, "highest_filled_orbital": {"eV": 1.87, "percent_on_the_guest": 60}, "lowest_empty_orbital": {"eV": 5.16, "percent_on_the_guest": 0}}}}}, "structure": {"host": {"relaxed_in": "r²SCAN", "relaxed_by": "our DFT code", "origin_choice": 2, "cell": {"a": 3.778, "c": 9.58}, "sites": [["Ti", "4a", 0, 0.75, 0.125], ["O", "8e", 0, 0.25, 0.0823]], "starting_structure": "a measured one from the Crystallography Open Database"}, "defect_in_r²SCAN": {"supercell_vectors_Å": [[0.0, 0.0, 9.58], [-7.555, 7.555, 0.0], [-9.444, -1.889, 4.79]], "the_16_nearest_atoms_from_the_guest_by_charge_Å": {"+5": [["O", 1.8, -0.04, 0.35], ["O", -1.8, 0.03, 0.35], ["O", 0.03, 1.8, -0.34], ["O", -0.02, -1.8, -0.35], ["O", 0.0, 0.01, -1.9], ["O", 0.0, 0.0, 1.91], ["Ti", 0.03, -2.01, -2.49], ["Ti", 2.01, -0.04, 2.5], ["Ti", -0.04, 2.01, -2.5], ["Ti", -2.01, 0.04, 2.5], ["O", -1.78, -1.86, 2.79], ["O", 1.86, 1.79, -2.79], ["O", 1.81, 1.86, 2.79], ["O", -1.87, -1.81, -2.79], ["O", 1.89, -1.83, -2.78], ["O", -1.9, 1.83, -2.78]], "+4": [["O", -0.01, -1.78, -0.38], ["O", 0.01, 1.78, -0.38], ["O", -0.01, 0.0, 1.86], ["O", -1.87, 0.02, 0.29], ["O", 1.87, -0.02, 0.3], ["O", 0.0, 0.0, -1.98], ["Ti", 2.03, -0.03, 2.39], ["Ti", -2.04, 0.03, 2.39], ["Ti", 0.03, -1.96, -2.57], ["Ti", -0.04, 1.97, -2.57], ["O", -1.81, -1.87, 2.72], ["O", 1.83, 1.87, 2.72], ["O", 1.85, -1.89, 2.72], ["O", -1.84, 1.89, 2.72], ["O", 1.86, 1.81, -2.87], ["O", -1.87, -1.83, -2.87]], "+3": [["O", -1.85, 0.0, 0.32], ["O", 0.02, 1.85, -0.32], ["O", 0.01, -1.86, -0.32], ["O", 1.86, -0.02, 0.32], ["O", 0.01, 0.0, -1.94], ["O", 0.0, 0.0, 1.94], ["Ti", -0.01, 1.97, -2.46], ["Ti", -1.96, 0.01, 2.46], ["Ti", 1.98, -0.03, 2.46], ["Ti", 0.03, -1.98, -2.46], ["O", -1.88, 1.85, -2.79], ["O", 1.89, 1.84, -2.8], ["O", -1.88, -1.86, -2.8], ["O", -1.84, -1.89, 2.8], ["O", 1.86, 1.88, 2.8], ["O", -1.85, 1.89, 2.8]], "+2": [["O", -1.88, -0.01, 0.35], ["O", 0.0, 1.88, -0.36], ["O", 1.89, 0.0, 0.35], ["O", 0.01, -1.89, -0.36], ["O", 0.0, 0.0, -1.93], ["O", 0.0, 0.0, 1.93], ["Ti", -1.96, 0.01, 2.44], ["Ti", -0.01, 1.97, -2.44], ["Ti", 1.97, -0.02, 2.43], ["Ti", 0.02, -1.98, -2.43], ["Ti", -0.01, 3.84, 0.05], ["Ti", 0.01, -3.84, 0.04], ["Ti", -3.84, 0.01, -0.04], ["Ti", 3.84, -0.01, -0.04], ["O", -1.86, 1.88, 2.8], ["O", -1.88, 1.86, -2.8]], "+1": [["O", -1.87, -0.01, 0.37], ["O", 1.88, 0.0, 0.37], ["O", 0.0, -0.01, -1.93], ["O", 0.01, 1.93, -0.34], ["O", 0.02, -1.94, -0.34], ["O", 0.01, 0.0, 2.03], ["Ti", 0.01, 1.97, -2.38], ["Ti", 0.01, -1.99, -2.38], ["Ti", -1.89, 0.01, 2.48], ["Ti", 1.9, -0.02, 2.47], ["Ti", 0.0, 3.81, 0.09], ["Ti", 0.01, -3.81, 0.09], ["Ti", -3.81, 0.0, 0.01], ["Ti", 3.82, -0.01, 0.01], ["O", -1.87, 1.87, -2.76], ["O", 1.89, -1.89, -2.76]], "0": [["O", 0.0, 0.0, 1.93], ["O", 0.0, -1.92, -0.42], ["O", 0.0, 1.92, -0.42], ["O", 1.97, 0.01, 0.36], ["O", -1.97, 0.0, 0.35], ["O", -0.01, 0.0, -2.05], ["Ti", 1.97, 0.0, 2.36], ["Ti", -1.97, 0.0, 2.36], ["Ti", 0.01, -1.89, -2.45], ["Ti", -0.01, 1.9, -2.46], ["Ti", 0.0, -3.78, -0.03], ["Ti", 0.0, 3.78, -0.03], ["Ti", 3.79, 0.01, -0.08], ["Ti", -3.79, 0.0, -0.08], ["O", -1.88, 1.89, 2.75], ["O", 1.89, -1.89, 2.75]], "-1": [["O", 1.97, 0.01, 0.37], ["O", 0.0, -1.96, -0.39], ["O", 0.0, 1.96, -0.38], ["O", -1.97, 0.0, 0.37], ["O", -0.01, 0.0, -2.05], ["O", 0.0, 0.01, 2.06], ["Ti", -1.9, 0.0, 2.37], ["Ti", 1.9, 0.0, 2.38], ["Ti", 0.0, 1.89, -2.4], ["Ti", 0.0, -1.91, -2.4], ["Ti", -0.01, -3.77, 0.01], ["Ti", 3.78, 0.01, -0.03], ["Ti", 0.0, 3.78, 0.01], ["Ti", -3.78, 0.0, -0.03], ["O", -1.91, -1.88, 2.78], ["O", -1.9, 1.9, 2.79]]}}}, "notes": {"on all the methods": ["Charges from +5 to −3 were calculated, in a supercell of 72 atoms whose images lie 9.6 Å apart. There, at one mean-value k-point, away from Γ, VASP relaxed 69 defect structures with PBEsol, and then, with r²SCAN, the best at each charge that the defect held. A relaxation stops, often at its first step in the second functional, once it is predicted to gain under 4 meV more in the first or 8 meV in the second (16 after its first step), and that gain is counted. One that runs out of steps may have up to 50 meV left. The size correction (after Kumagai and Oba) uses a static permittivity of 27 to 58 by axis. Of the structures in PBEsol, 36 began from random distortions, at charges of +5, +4, +3, +2, +1, 0 and −1. Where PBEsol left other forms near the best there, the lowest few were relaxed in r²SCAN too. That stage found no clearly lower state that is counted.", "Only the nearest neighbours are listed, so longer bonds may be left out.", "Every value leaves out spin–orbit coupling, which in r²SCAN hardly changes the host's gap. It is strong in the 5d shell of Ir, so any level or spin that involves that shell is less sure.", "The host was relaxed with its symmetry kept. On a coarser k-mesh that both codes took, VASP's gap with the supercell's PAW files differs from our DFT code's in HSE06 by −0.082 eV (−2.3%), and in DD-RSH-CAM by −0.095 eV (−2.1%). The conduction-band bottom is set by our DFT code's gap, so depths below it from VASP's cells would change by as much against VASP's own.", "DD-RSH-CAM's share of exact exchange comes from the electronic permittivity in r²SCAN, and wasn't made self-consistent. Fitted to the screening in the random-phase approximation on r²SCAN's bands, its inverse range is 1.39 Å⁻¹.", "The search can still miss a lower structure. In 91 settled defects of a random sample, twelve further random starting structures at each charge that they held lowered the least energy at some Fermi level by over 0.1 eV in 11, in r²SCAN's first supercell. The median of those falls was 0.4 eV (17% of the gap), and the largest 1.9 eV. Counting unstable charges too, 27 of 424 states fell by over 0.1 eV. This record's values include no such further random structures.", "To scale any error here, 0.1 eV is 2.8% of this crystal's gap in HSE06. The tests and other runs of ours that the methods' notes cite mostly used earlier builds of the programs."], "on r²SCAN": ["Aligned by the mean electrostatic potential, HSE06's valence-band top lies 0.63 eV below r²SCAN's, and its conduction-band bottom 0.49 eV above r²SCAN's, whose gap is 2.51 eV with the supercell's settings. Unless it is said below, a deep level stays put while those edges move, so its depth changes by that edge's shift.", "With r²SCAN, VASP also relaxed the states that are stable or nearly so in a larger supercell, of 144 atoms whose images lie 12.2 Å apart, and corrected them likewise. That changed their energies by +0.27 eV at +5, +0.16 eV at +4, +0.07 eV at +3, +0.05 eV at +2, 0.00 eV at +1, −0.01 eV at 0 and −0.01 eV at −1. The results include those changes, while the structures and the relaxation that follows a capture are the first cell's. Any other charge takes the change of the nearest one that was repeated. Counting from the valence-band top, the first cell alone gave (+5/+4) at 0.45 eV; (+4/+3) at 0.66 eV; (+3/+2) at 0.94 eV; (+2/+1) at 1.78 eV; (+1/0) at 2.15 eV; (0/−1) at 2.63 eV. A still larger cell might move (+5/+4) by up to as much again, either way.", "At a charge of −1, it has 6 O at 2.00 to 2.06 Å, where Ti had 6 O at 1.93 to 1.99 Å. At a charge of 0, with one unpaired electron and 65% of the atoms' spin on one Ir, it has 6 O at 1.93 to 2.05 Å, where Ti had 6 O at 1.93 to 1.99 Å. At a charge of +1, with two unpaired electrons and 60% of the atoms' spin on one Ir, it has 6 O at 1.90 to 2.03 Å, where Ti had 6 O at 1.93 to 1.99 Å. At a charge of +2, with three unpaired electrons and 55% of the atoms' spin on one Ir, it has 6 O at 1.92 Å, where Ti had 6 O at 1.93 to 1.99 Å. At a charge of +3, with two unpaired electrons and 51% of the atoms' spin on one Ir, it has 6 O at 1.88 to 1.94 Å, where Ti had 6 O at 1.93 to 1.99 Å.", "At a charge of +2 the defect can capture an electron from the conduction-band bottom, which frees 1.90 eV. The atoms then move, by 1.3 amu^½ Å in mass-weighted distance, and give 0.61 eV to phonons, so the emission peaks at 1.29 eV. Of that relaxation, 0.26 eV is the correction for the cell's size, mostly for the ions' polarisation beyond it. The motion and its forces are only those within the cell. By the forces that set off that motion, the phonons' mean energy is 75 meV, and so the Huang–Rhys factor is 8.1. That makes the band 0.51 eV wide at half its height in the cold, and 0.53 eV at 300 K. The two states' parabolas cross 0.68 eV up, which is the classical barrier to capture without light. Any error in HSE06's gap passes into these energies. Stiff modes rule the phonons' mean energy, so the Huang–Rhys factor is a lower bound. This isn't the light of a transition within Ir's own d or f shells, which wasn't calculated. In our tests of an earlier version of this method in GaN, emission peaks were 0.15 to 0.9 eV too low, or 4 to 26% of its gap.", "Where Ir has a partly filled d or f shell, its levels are less sure, since r²SCAN misplaces such a shell. At a charge of +5 the correction for the cell's size is 0.8 eV. It takes the charge as a point, and hasn't been tested here at so high a charge, so what rests on that state is less sure than usual.", "O₂ is taken as no richer than at 1000 K and 1 bar, and all else is at 0 K. With the Fermi level less than 1.18 eV above the valence-band top its energy is below zero, so it would form until it had pushed the Fermi level back.", "The level (+5/+4) lies inside r²SCAN's own valence band, and would leave the gap if it moved with that edge to HSE06's. The level (+4/+3) lies inside r²SCAN's own valence band, and would leave the gap if it moved with that edge to HSE06's. By this method, the last hole at a charge of +5 is bound hardly more deeply, if at all, than one that traps itself in the perfect crystal, which gains 0.35 eV with its self-interaction avoided. So it may belong or pass to the host, and that charge may not be stable. Its structure at a charge of +5 and +4 isn't described here, and may differ by bonds that are broken or made. In such a compound of Ti, HSE06's gap may be too wide as well as too narrow, and the levels' depths err with it. The edges' error also passes into the formation energies of charged states, and of those with a shallow or localised carrier.", "The chemical potentials rest on energies at 0 K in r²SCAN, by our DFT code, of the elements, the host and any competing phases, each relaxed within its symmetry and searched for lower magnetic states in small cells. Those phases were picked from lists of known and predicted crystals by earlier calculations and learned potentials' estimates, so one may have been missed. Unmeasured cells that seem to be only the host with a little of the guest weren't counted.", "The formation energy depends only on the difference between the two chemical potentials, and other pairs may give the same."], "on HSE06": ["Our DFT code then relaxed the perfect cell and eight of the defect's structures in HSE06, on the same lattice. The perfect cell's atoms moved by up to 0.01 Å, which gained 0.06 eV, and the defect's structures were given the same moves beforehand. The valence-band top and the gap of 3.67 eV are HSE06's by our DFT code for the crystal's own cell, whose atoms were relaxed likewise, but on a k-mesh and with its symmetry kept. That widened the gap by 0.04 eV.", "At each structure's end our DFT code searched for a lower electronic state, with the net spin free. The atoms were held in that search, so it can miss a state that is lower only once they have moved. At a charge of +5 the state that counts is that search's, with opposed moments and no net spin, and lies 0.08 eV below the state with no net spin from which the search began, which is part of its gain on relaxing.", "At a charge of +3 the defect was also relaxed from the structure and spin that it has in DD-RSH-CAM, which gave no clearly lower state that it holds tightly.", "With r²SCAN, VASP also relaxed the states that are stable or nearly so in a larger supercell, of 144 atoms whose images lie 12.2 Å apart, and corrected them likewise. That changed their energies by +0.27 eV at +5, +0.16 eV at +4, +0.07 eV at +3, +0.05 eV at +2, 0.00 eV at +1, −0.01 eV at 0 and −0.01 eV at −1. HSE06 wasn't run in that cell, and its energies at those charges are given the same changes. A still larger cell might move a level by up to as much again, either way. Any other charge takes the change of the nearest one that was repeated.", "As the Fermi level rises through the gap, the defect's charge goes from +4 to +3, then +2, then +1, then 0, then −1. (+4/+3) lies 0.49 eV above the valence-band top and 3.18 eV below the conduction-band bottom. (+3/+2) lies 0.77 eV above the valence-band top and 2.90 eV below the conduction-band bottom. (+2/+1) lies 1.66 eV above the valence-band top and 2.01 eV below the conduction-band bottom. (+1/0) lies 2.13 eV above the valence-band top and 1.54 eV below the conduction-band bottom. (0/−1) lies 2.77 eV above the valence-band top and 0.90 eV below the conduction-band bottom.", "Counting from the valence-band top, the study from r²SCAN's energies, in HSE06's gap of 3.63 eV on r²SCAN's structure, has (+5/+4) at 0.33 eV; (+4/+3) at 0.58 eV; (+3/+2) at 0.91 eV; (+2/+1) at 1.73 eV; (+1/0) at 2.14 eV; (0/−1) at 2.64 eV.", "At a charge of −1, it has 6 O at 2.01 to 2.04 Å, where Ti had 6 O at 1.94 to 1.97 Å. At a charge of 0, with one unpaired electron and 65% of the atoms' spin on one Ir, it has 6 O at 1.91 to 2.03 Å, where Ti had 6 O at 1.94 to 1.97 Å. At a charge of +1, with two unpaired electrons and 59% of the atoms' spin on one Ir, it has 6 O at 1.89 to 2.03 Å, where Ti had 6 O at 1.94 to 1.97 Å. At a charge of +2, with three unpaired electrons and 53% of the atoms' spin on one Ir, it has 6 O at 1.91 Å, where Ti had 6 O at 1.94 to 1.97 Å. At a charge of +3, with two unpaired electrons and 48% of the atoms' spin on one Ir, it has 6 O at 1.85 to 1.91 Å, where Ti had 6 O at 1.94 to 1.97 Å.", "The defect's own relaxation in HSE06 gained 0.40 eV at +5, 0.22 eV at +4, 0.10 eV at +3, 0.04 eV at +2, 0.02 eV at +1, 0.01 eV at 0 and 0.02 eV at −1.", "At a charge of +2 the defect can capture an electron from the conduction-band bottom, which frees 2.01 eV. The atoms then move, by 1.4 amu^½ Å in mass-weighted distance, and give 0.74 eV to phonons, so the emission peaks at 1.27 eV. Of that relaxation, 0.27 eV is the correction for the cell's size, mostly for the ions' polarisation beyond it. The motion and its forces are only those within the cell. By the forces that set off that motion, the phonons' mean energy is 84 meV, and so the Huang–Rhys factor is 8.8. That makes the band 0.59 eV wide at half its height in the cold, and 0.61 eV at 300 K. The two states' parabolas cross 0.55 eV up, which is the classical barrier to capture without light. Any error in HSE06's gap passes into these energies. Stiff modes rule the phonons' mean energy, so the Huang–Rhys factor is a lower bound. This isn't the light of a transition within Ir's own d or f shells, which wasn't calculated. This hybrid's light, as it's calculated here, wasn't checked against measurement.", "Where Ir has a partly filled d or f shell, its levels are less sure, since its starting structures and spins come from semilocal functionals, and a hybrid too can misplace such a shell.", "In such a compound of Ti, HSE06's gap may be too wide as well as too narrow, and the levels' depths err with it.", "The search can miss holes that are trapped on separate anions, and the hybrid was given a further start for them only where its notes say so, on one choice of atoms. So a state with several holes may lie lower than any here, by some tenths of an eV or more, which would move or add levels on the valence band's side."], "on DD-RSH-CAM": ["Our DFT code then relaxed the perfect cell and ten of the defect's structures in DD-RSH-CAM, on the same lattice. The perfect cell's atoms moved by up to 0.02 Å, which gained 0.19 eV, and the defect's structures were given the same moves beforehand. The valence-band top and the gap of 4.66 eV are DD-RSH-CAM's by our DFT code for the crystal's own cell, whose atoms were relaxed likewise, but on a k-mesh and with its symmetry kept. That widened the gap by 0.09 eV. DD-RSH-CAM's share of exact exchange falls from 100% at short range to 17% at long range, which is the inverse of the crystal's electronic permittivity, and is half way between at 0.3 Å. Where a band edge is made of d levels whose shell isn't full, DD-RSH-CAM's gap can be far too wide: by 1 to 3 eV in the monoxides from MnO to NiO (Liu et al., 2020, J. Phys.: Condens. Matter 32, 015502). In our tests it is 0.7 eV too wide in TiO₂, whose shell is empty, and in LiCoO₂, whose cobalt has no moment, it is 6.5 eV where HSE06 gives 4.2.", "At each structure's end our DFT code searched for a lower electronic state, with the net spin free. The atoms were held in that search, so it can miss a state that is lower only once they have moved. At a charge of +5 it found a state 0.47 eV lower, with a net moment of 0.0 μB, which isn't counted, since the host's atoms take moments in it.", "At a charge of +5 the defect was also relaxed from the structure and spin that it has in HSE06, which gave no clearly lower state that it holds tightly. At a charge of +4 the defect was also relaxed from the structure and spin that it has in HSE06, which gave no clearly lower state that it holds tightly. At a charge of +3 the defect was also relaxed from the structure and spin that it has in HSE06, which gave no clearly lower state that it holds tightly.", "With r²SCAN, VASP also relaxed the states that are stable or nearly so in a larger supercell, of 144 atoms whose images lie 12.2 Å apart, and corrected them likewise. That changed their energies by +0.27 eV at +5, +0.16 eV at +4, +0.07 eV at +3, +0.05 eV at +2, 0.00 eV at +1, −0.01 eV at 0 and −0.01 eV at −1. DD-RSH-CAM wasn't run in that cell, and its energies at those charges are given the same changes. A still larger cell might move a level by up to as much again, either way. Any other charge takes the change of the nearest one that was repeated.", "As the Fermi level rises through the gap, the defect's charge seems to go from +4 to +3, then +2, then +1, then 0, then −1. (+4/+3) isn't settled, and came out 0.86 eV above the valence-band top and 3.80 eV below the conduction-band bottom. (+3/+2) isn't settled, and came out 1.12 eV above the valence-band top and 3.54 eV below the conduction-band bottom. (+2/+1) isn't settled, and came out 2.01 eV above the valence-band top and 2.65 eV below the conduction-band bottom. (+1/0) isn't settled, and came out 2.51 eV above the valence-band top and 2.15 eV below the conduction-band bottom. (0/−1) isn't settled, and came out 3.22 eV above the valence-band top and 1.44 eV below the conduction-band bottom.", "Counting from the valence-band top, the study from r²SCAN's energies, in HSE06's gap of 3.6 eV, has (+5/+4) at 0.33 eV; (+4/+3) at 0.58 eV; (+3/+2) at 0.91 eV; (+2/+1) at 1.73 eV; (+1/0) at 2.14 eV; (0/−1) at 2.64 eV. That puts (+5/+4) 3.30 eV, (+4/+3) 3.05 eV, (+3/+2) 2.72 eV, (+2/+1) 1.90 eV, (+1/0) 1.49 eV and (0/−1) 0.99 eV below HSE06's conduction-band bottom.", "At a charge of −1, it has 6 O at 2.03 Å, where Ti had 6 O at 1.94 to 1.96 Å. At a charge of 0, with one unpaired electron and 67% of the atoms' spin on one Ir, it has 6 O at 1.90 to 2.04 Å, where Ti had 6 O at 1.94 to 1.96 Å. At a charge of +1, with two unpaired electrons and 61% of the atoms' spin on one Ir, it has 6 O at 1.89 to 2.03 Å, where Ti had 6 O at 1.94 to 1.96 Å. At a charge of +2, with three unpaired electrons and 54% of the atoms' spin on one Ir, it has 6 O at 1.90 Å, where Ti had 6 O at 1.94 to 1.96 Å. At a charge of +3, with two unpaired electrons and 58% of the atoms' spin on one Ir and one O, it has 6 O at 1.87 to 1.94 Å, where Ti had 6 O at 1.94 to 1.96 Å.", "The defect's own relaxation in DD-RSH-CAM gained 0.51 eV at +5, 0.53 eV at +4, 0.40 eV at +3, 0.06 eV at +2, 0.03 eV at +1, 0.02 eV at 0 and 0.05 eV at −1.", "The following capture's numbers are only for information, and aren't settled, since its level isn't. At a charge of 0 the defect can capture a hole from the valence-band top, which frees 2.51 eV. The atoms then move, by 0.9 amu^½ Å in mass-weighted distance, and give 0.83 eV to phonons, so the emission peaks at 1.68 eV. Of that relaxation, 0.34 eV is the correction for the cell's size, mostly for the ions' polarisation beyond it. The motion and its forces are only those within the cell. By the forces that set off that motion, the phonons' mean energy is 91 meV, and so the Huang–Rhys factor is 9.1. That makes the band 0.64 eV wide at half its height in the cold, and 0.66 eV at 300 K. The two states' parabolas cross 0.86 eV up, which is the classical barrier to capture without light. Any error in DD-RSH-CAM's gap passes into these energies.", "Where Ir has a partly filled d or f shell, its levels are less sure, since its starting structures and spins come from semilocal functionals, and a hybrid too can misplace such a shell. ", "The search can miss holes that are trapped on separate anions, and the hybrid was given a further start for them only where its notes say so, on one choice of atoms. So a state with several holes may lie lower than any here, by some tenths of an eV or more, which would move or add levels on the valence band's side."]}, "run_times": ["HSE06 single point, with a search for lower states, in our DFT code, 2 runs (72 atoms): 349 to 1,166 s each on 8 vCPUs (AMD EPYC, Intel Xeon).", "HSE06 relaxation, with a search for lower states, in our DFT code, 9 runs (72 atoms): 170 to 4,241 s each on 8 vCPUs (AMD EPYC, Intel Xeon).", "HSE06 band edges of the host in our DFT code (6 atoms): 8 s on 16 vCPUs (AMD EPYC).", "HSE06 relaxation of the host's own cell in our DFT code (6 atoms): 70 s on 8 vCPUs (Intel Xeon).", "HSE06 band edges of the host in our DFT code (6 atoms): 18 s on 8 vCPUs (AMD EPYC).", "DD-RSH-CAM single point, with a search for lower states, in our DFT code, 2 runs (72 atoms): 396 to 1,478 s each on 8 vCPUs (AMD EPYC).", "DD-RSH-CAM relaxation, with a search for lower states, in our DFT code, 12 runs (72 atoms): 197 to 13,565 s each on 8 vCPUs (AMD EPYC, Intel Xeon).", "DD-RSH-CAM band edges of the host in our DFT code (6 atoms): 13 s on 16 vCPUs (AMD EPYC).", "DD-RSH-CAM relaxation of the host's own cell in our DFT code (6 atoms): 35 s on 8 vCPUs (AMD EPYC).", "DD-RSH-CAM band edges of the host in our DFT code (6 atoms): 32 s on 8 vCPUs (AMD EPYC).", "HSE06 single point of a reference in our DFT code, 2 runs (1 to 2 atoms): 20 to 37 s each on 8 vCPUs (AMD EPYC).", "r²SCAN single point, with a search for lower states, in our DFT code, 8 runs (72 atoms): 43 to 130 s each on 8 vCPUs (AMD EPYC, Intel Xeon).", "r²SCAN single point of a reference in our DFT code, 2 runs (1 to 2 atoms): 5 to 24 s each on 8 vCPUs (AMD EPYC, Intel Xeon).", "G₀W₀ of the host in our DFT code (6 atoms): 77 s on 16 vCPUs (Intel Xeon).", "G₀W₀ of a doped supercell in our DFT code, 2 runs (72 atoms): 94 to 100 s each on 16 vCPUs (Intel Xeon)."]}